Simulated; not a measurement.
{"formula": "MnGa2Br4Cl4", "space_group": "C2/m", "property": "relaxed structure and formation energy", "method": {"name": "r²SCAN+U+rVV10 (U = 1.7 eV on Mn)", "program": "dft", "known_error": "On oxides and halides with a U in our tests, it missed measured formation enthalpies by 0.03 eV per atom and volumes by 2% on average. Its competing phases and elements may have used any of our builds. Put on one zero, their energies agreed within 0.13 meV per atom in nine of ten, but about one magnetic run in fifty ended in another state."}, "notes": ["A learned potential took the relaxation's first steps, and DFT finished it. No distortion of lower symmetry was looked for, except any that an order of spins or orbitals brings, so the crystal may be unstable against one.", "The hull is built from a list of measured and predicted phases of these elements, in the same method. Most of those were relaxed by a learned potential and then loosely by DFT, which in a few left the potential's cell as it was.", "The energies of the metals with a U, and of O₂, F₂ and Cl₂, each have a shift that is fitted to measured formation enthalpies.", "A label such as Br1 counts that element's sites, in the structure's order.", "Our list of phases has no other structure of this formula, so none was compared.", "Its gap is called direct or indirect in the zone of the magnetic cell, which is twice as large as the crystal's primitive cell and folds its bands.", "In our tests on five chlorides and bromides, the gap in r²SCAN with a U was up to 1.5 eV too narrow.", "r²SCAN+U+rVV10 can choose the wrong magnetic order, or give one to a crystal that really has none."], "caution": "Some of these results are doubtful; see the notes after them.", "values": {"formation_energy_eV_per_atom": -1.199, "energy_above_hull_meV_per_atom": 7, "band_gap_eV": 3.68, "gap_is_direct": false, "least_direct_gap_eV": 3.72, "density_g_per_cm3": 3.44, "volume_Å3_per_atom": 28.74, "magnetic_order": "antiferromagnetic", "kind_of_order_is_decided_in_this_method": true, "net_moment_μB_per_formula_unit": 0.0, "dimensions_of_bonding": 1, "is_polar": false, "nearest_neighbours_Å": {"Ga–Cl": 2.23, "Ga–Br": 2.28, "Mn–Cl": 2.54}, "neighbours": {"Mn": "4 Cl at 2.54 Å and 2 Br at 2.72 Å [MnCl₄Br₂ octahedron, angles 82 to 98°]", "Ga": "2 Cl at 2.23 Å and 2 Br at 2.28 and 2.34 Å [GaCl₂Br₂ tetrahedron, angles 97 to 114°]", "Br1": "1 Ga at 2.34 Å and 1 Mn at 2.72 Å (Ga–Br–Mn 123°)", "Br2": "1 Ga at 2.28 Å", "Cl": "1 Ga at 2.23 Å and 1 Mn at 2.54 Å (Ga–Cl–Mn 88°)"}, "shortest_distances_of_other_pairs_Å": {"Mn–Ga": 3.33}, "lowest_mixture_of_other_formulas": [{"formula": "GaBr3", "space_group": "P2_1/c", "share_of_atoms": 0.485, "formation_energy_eV_per_atom": -0.912, "structure_is_from": "the Materials Project"}, {"formula": "MnGa2Cl8", "space_group": "C2/c", "share_of_atoms": 0.333, "formation_energy_eV_per_atom": -1.399, "structure_is_from": "Alexandria"}, {"formula": "MnCl2", "space_group": "R-3m", "share_of_atoms": 0.182, "formation_energy_eV_per_atom": -1.635, "structure_is_from": "the Materials Project"}], "energy_above_that_mixture_meV_per_atom": 7}, "structure": {"cell": {"a": 12.551, "b": 8.176, "c": 6.169, "beta": 92.69}, "sites": [["Mn", "2a", 0, 0, 0], ["Ga", "4i", 0.1858, 0, 0.6313], ["Br", "4i", 0.1841, 0, 0.2517], ["Br", "4i", 0.3595, 0, 0.755], ["Cl", "8j", 0.0889, 0.205, 0.7566]], "relaxed_in": "r²SCAN+U+rVV10 (U = 1.7 eV on Mn)", "before_relaxation": {"source": "a calculated one from the Open Quantum Materials Database", "space_group": "C2/m", "cell": {"a": 12.043, "b": 9.956, "c": 6.287, "beta": 93.59}, "sites": [["Mn", "2a", 0, 0, 0], ["Ga", "4i", 0.1985, 0, 0.6477], ["Br", "4i", 0.1893, 0, 0.2711], ["Br", "4i", 0.3816, 0, 0.7702], ["Cl", "8j", 0.0974, 0.1688, 0.7772]]}}, "notes_on_the_results": {"notes": ["The lowest orders that were compared lie within 1 meV per magnetic atom of each other, so in this method the crystal would order only below about 10 K, if at all, unless other pairs of spins couple more strongly.", "The crystal's relaxation moved far from the starting structure.", "Through its 2 Br and 4 Cl, Mn shares edges with 2 Ga, and corners with 2 Ga. Through its 2 Br and 2 Cl, Ga shares an edge with 1 Mn, and a corner with 1 Mn.", "The strongest bonds, judged by their lengths, form chains, and the shortest contact between those is Br–Cl at 3.73 Å.", "The formation energy is relative to Mn's fitted energy, α-Ga, solid Br₂ and Cl₂'s fitted energy.", "Occupations of the d shells' natural orbitals, out of 1 for each spin, with U = 1.7 eV on Mn: Mn, majority 1.00 × 4, 0.99 and minority 0.10, 0.09, 0.02 × 3."]}, "run_times": {"relaxation_and_ground_state": ["The learned potential PET-OMat, first guess at the structure, which DFT may not use (11 atoms): 9 s on 4 vCPUs (Intel Xeon).", "r²SCAN+U+rVV10 single point, 5 runs (11 atoms, spin-polarised): from 16 s (30 k-points, light settings) to 27 s (30 k-points) on 4 vCPUs (Intel Xeon), summing to 1.8 min.", "r²SCAN+U+rVV10 single point, 11 runs (spin-polarised, light settings): from 5 s (11 atoms, 90 k-points) to 17 s (22 atoms, 24 k-points) on 16 vCPUs, summing to 2.0 min.", "r²SCAN+U+rVV10 relaxation, 5 runs (spin-polarised): from 9 s (11 atoms, 144 k-points, 2 steps) to 43 s (22 atoms, 72 k-points, 2 steps) on 16 vCPUs, summing to 1.8 min.", "r²SCAN+U+rVV10 single point with band energies, 3 runs (22 atoms, 72 k-points, spin-polarised): from 21 s (bands at 47 k-points) to 80 s (bands at 46 k-points) on 16 vCPUs, summing to 2.2 min.", "Together these used 1.7 vCPU-hours."]}}